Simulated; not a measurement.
{"formula": "Ca5Pt2Au", "space_group": "I4/mcm", "property": "optical response and colour of a metal", "method": {"name": "r²SCAN", "program": "dft", "known_error": "In our tests on 21 metals, its reflectance near 633 nm missed the measured one by 4 percentage points in the median, but by 19 to 28 in copper, TiN and AuAl₂, and in an earlier test by 38 in VN."}, "notes": ["The spectrum is that of independent particles, without local fields or spin–orbit coupling. The free electrons' damping isn't calculated, but taken as 0.1 eV. The transitions between bands are smeared by 0.1 eV, and their lifetimes, which would smooth peaks and dips, are left out.", "A reflectance is a flat surface's at normal incidence, and the colour is that of its mirror reflection in daylight. They and ε are means over polarisations. The film is free-standing and has that mean ε, and the sunlight is AM1.5G. The sphere is far smaller than the wavelength, and a value for a range is a mean over photon energy.", "The lowest plasmon is taken as the first energy at which ε₁ rises through zero with an ε₂ under 2, or under 5 if that zero is sharp. The strongest peak of energy loss can lie far higher. Over 8 eV ε₁ often grazes zero, so the plasmon can be many eV wide, and another zero could have counted. Its energy hasn't been tested against measurement."], "values": {"unscreened_plasma_energy_of_free_electrons_eV": 2.85, "least_unscreened_plasma_energy_over_polarisations_eV": 2.73, "polarisation_of_plasmon_and_onset": "none, as they are those of the mean ε", "lowest_plasmon_eV": 10.26, "interband_onset_eV": null, "reflectance_percent": {"450 nm": 48, "550 nm": 59, "633 nm": 61, "650 nm": 61}, "permittivity_at_633_nm": {"ε1": -6.7, "ε2": 14}, "interband_ε2": {"0.5 eV": 53, "0.75 eV": 32, "1 eV": 29, "1.25 eV": 22, "1.5 eV": 18, "2 eV": 13, "3 eV": 4.8, "5 eV": 4.6}, "plasmonic_quality_−ε1/ε2_at_633_nm": 0.48, "colour_CIELAB": {"L*": 81, "a*": -2, "b*": 11, "C*": 11}, "sunlight_absorbed_by_an_opaque_piece_percent": 42, "daylight_through_a_10_nm_film_percent": 38, "width_of_hyperbolic_range_eV": 0.0, "absorption_of_a_small_sphere_in_water_um2_per_um3": {"400 to 700 nm": 35, "700 to 1350 nm": 6.7}, "mean_interband_ε2_from_800_to_2500_nm": 29}, "structure": {"cell": {"a": 7.673, "c": 14.276}, "sites": [["Ca", "4c", 0, 0, 0], ["Ca", "16l", 0.1709, 0.6709, 0.1375], ["Pt", "8h", 0.3729, 0.8729, 0], ["Au", "4a", 0, 0, 0.25]], "relaxed_in": "r²SCAN", "starting_structure": "a calculated one from the Alexandria database"}, "ground_state": {"method": "r²SCAN", "program": "dft", "energy_above_hull_meV_per_atom": 0, "magnetic_order": "none"}, "notes_on_the_results": {"notes": ["The free electrons' plasma energy is 2.85 eV (2.9 across c and 2.7 along c). The mean ε₁ first rises through zero at 3.34 eV, but with an ε₂ of 5.0 that is too damped to count as a plasmon. With such a loss a zero counts only if its width is under a fifth of its energy, and this one's width is more than that energy. The lowest zero that is sharp, or has little loss, is the plasmon at 10.26 eV.", "Up to 8 eV, the mean ε₂ of the transitions between bands has local peaks of 6.0 at 3.8 eV and 6.3 at 4.8 eV. It is already over 1 at 0.3 eV, the lowest energy that is looked at, so no onset is given. A clear window, in which it stays under 1 just above the plasmon, is looked for only where the plasmon lies under 5 eV.", "At 633 nm, depending on the polarisation, it reflects 58% across c and 66% along c, a contrast of 7 points by the unrounded values.", "Between 0.5 and 5 eV, a small sphere of it in water absorbs with its most prominent peak at 4.10 eV, where its cross-section for each volume is 69 μm² per μm³ and ε is −1.4 + 4.2i for the polarisation that absorbs most. By 5 eV that cross-section has risen further, to 89. The sphere's plasmon needs ε₁ near −3.5 and a small ε₂.", "From 3.70 eV to 4.35 eV, ε₁ is negative for one polarisation and positive for another, and that is the widest of several such stretches. But to count as hyperbolic it has to be larger in size than ε₂ in both, and no such range is 0.05 eV wide. Within that stretch it comes nearest at 4.04 eV, where ε is −1.7 + 4.6i across c and 1.7 + 4.9i along c."]}, "run_times": {"this_property": ["r²SCAN single point with independent-particle optics (16 atoms, 147 k-points, 292 bands, k·p interpolation between the k-points): 2.7 min on 4 vCPUs (AMD EPYC)."]}}